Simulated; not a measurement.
{"formula": "RbSnI2Br", "space_group": "P2_1/m", "property": "band gap", "method": {"name": "HSE06, without phonons or spin–orbit coupling, but for the values that name the coupling", "program": "dft", "known_error": "In our tests on 31 oxides and halides of Zn, Cd, Ga, In, Ge, Sn or Sb, HSE06's gap was nearly always narrower than the measured one, by 0.55 eV on average."}, "notes": ["HSE06's band edges were sought on its k-mesh, at points where the ground state's bands lie at or near their edges, and where its own levels pointed to a narrower gap. So a place that symmetry doesn't fix is usually taken from those bands, and is only rough.", "The change that spin–orbit coupling makes to the gap is from HSE06 made self-consistent with it.", "If this is a halide perovskite, its gap with the coupling is far too narrow: in our tests by 0.5 eV with germanium, and in static cubic cells by 1.1 to 2.1 with tin and 1.5 with lead.", "Coordinates of k are in the reciprocal axes of the conventional cell."], "caution": "The crystal's structure or ground state is in some doubt; see the notes after the results.", "values": {"band_gap_eV": 3.11, "gap_type": "indirect", "valence_top_at": "near k = (0.5, 0.25, 0)", "conduction_bottom_at": "zone-boundary point k = (0.5, 0, 0)", "least_direct_gap_eV": 3.18, "least_direct_gap_at": "near k = (0.5, 0.12, 0)", "band_gap_with_spin_orbit_eV": 3.02, "least_direct_gap_with_spin_orbit_eV": 3.07}, "structure": {"cell": {"a": 6.182, "b": 8.569, "c": 8.426, "beta": 107.37}, "sites": [["Rb", "2e", 0.1837, 0.25, 0.3251], ["Sn", "2e", 0.4669, 0.25, 0.9456], ["I", "4f", 0.3239, 0.5057, 0.6975], ["Br", "2e", 0.8816, 0.25, 0.9119]], "relaxed_in": "r²SCAN+rVV10", "starting_structure": "a calculated one, made by putting other elements into a structure from the Materials Project or the Crystallography Open Database and relaxing it with the learned potential PET-OMat"}, "ground_state": {"method": "r²SCAN+rVV10", "program": "dft", "energy_above_hull_meV_per_atom": 47, "band_gap_eV": 2.72, "band_gap_with_spin_orbit_eV": 2.63, "magnetic_order": "none"}, "notes_on_the_results": {"notes": ["At their nearest, the two edges' k-points lie 0.18 Å⁻¹ apart.", "The remaining notes are on the crystal's structure and ground state.", "The crystal's relaxation moved far from the starting structure."]}, "run_times": {"this_property": ["HSE06 single point with band energies, 2 runs (10 atoms): 20 s (12 k-points, bands at 3 k-points) and 25 s (24 k-points, bands at 8 k-points) on 16 vCPUs (Intel Xeon).", "HSE06+SOC single point with band energies (10 atoms, 12 k-points, bands at 3 k-points): 1.8 min on 32 vCPUs (Intel Xeon).", "Together these used 69 vCPU-minutes."]}}